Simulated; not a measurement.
{"formula": "Be3Mn4Ge3O12S", "space_group": "P-43n", "property": "relaxed structure and formation energy", "method": {"name": "r²SCAN+U (U = 1.7 eV on Mn)", "program": "dft", "known_error": "On oxides and halides with a U in our tests, it missed measured formation enthalpies by 0.03 eV per atom and volumes by 1% on average. Its competing phases and elements may have used any of our builds. Put on one zero, their energies agreed within 0.13 meV per atom in nine of ten, but about one magnetic run in fifty ended in another state."}, "notes": ["A learned potential took the relaxation's first steps, and DFT finished it. No distortion of lower symmetry was looked for, except any that an order of spins or orbitals brings, so the crystal may be unstable against one.", "The hull is built from a list of measured and predicted phases of these elements, in the same method. Most of those were relaxed by a learned potential and then loosely by DFT, which in a few left the potential's cell as it was.", "The energies of the metals with a U, and of O₂, F₂ and Cl₂, each have a shift that is fitted to measured formation enthalpies.", "Our list of phases has no other structure of this formula, so none was compared.", "In our tests on oxides, the gap in r²SCAN with a U missed measured ones by 0.5 eV on average, and was about as often too wide as too narrow.", "r²SCAN+U can choose the wrong magnetic order, or give one to a crystal that really has none."], "structure": {"cell": {"a": 8.458}, "sites": [["Be", "6c", 0.25, 0.5, 0], ["Mn", "8e", 0.1676, 0.1676, 0.1676], ["Ge", "6d", 0.25, 0, 0.5], ["O", "24i", 0.0916, 0.3545, 0.6346], ["S", "2a", 0, 0, 0]], "relaxed_in": "r²SCAN+U (U = 1.7 eV on Mn)", "before_relaxation": {"source": "a calculated one from the Materials Project", "space_group": "P-43n", "cell": {"a": 8.557}, "sites": [["Be", "6c", 0.25, 0.5, 0], ["Mn", "8e", 0.1677, 0.1677, 0.1677], ["Ge", "6d", 0.25, 0, 0.5], ["O", "24i", 0.091, 0.3541, 0.6346], ["S", "2a", 0, 0, 0]]}}, "values": {"formation_energy_eV_per_atom": -2.207, "energy_above_hull_meV_per_atom": 0, "band_gap_eV": 3.19, "gap_is_direct": false, "least_direct_gap_eV": 3.22, "density_g_per_cm3": 3.78, "volume_Å3_per_atom": 13.15, "magnetic_order": "antiferromagnetic", "kind_of_order_is_decided_in_this_method": true, "net_moment_μB_per_formula_unit": 0.0, "dimensions_of_bonding": 3, "is_polar": false, "nearest_neighbours_Å": {"Be–O": 1.64, "Ge–O": 1.75, "Mn–O": 2.06, "Mn–S": 2.45}, "neighbours": {"Be": "4 O at 1.64 Å [BeO₄ tetrahedron, angles 107 to 115°]", "Mn": "3 O at 2.06 Å and 1 S at 2.45 Å [MnO₃S tetrahedron, angles 102 to 116°]", "Ge": "4 O at 1.75 Å [GeO₄ tetrahedron]", "O": "1 Be at 1.64 Å, 1 Ge at 1.75 Å and 1 Mn at 2.06 Å", "S": "4 Mn at 2.45 Å"}, "shortest_distances_of_other_pairs_Å": {"Be–Ge": 2.99, "Be–Mn": 3.23, "Mn–Ge": 3.23}, "lowest_mixture_of_other_formulas": [{"formula": "MnGeO3", "space_group": "R-3", "share_of_atoms": 0.652, "formation_energy_eV_per_atom": -1.996, "structure_is_from": "the Materials Project"}, {"formula": "BeO", "space_group": "P6_3mc", "share_of_atoms": 0.261, "formation_energy_eV_per_atom": -3.052, "structure_is_from": "the Materials Project"}, {"formula": "MnS", "space_group": "F-43m", "share_of_atoms": 0.087, "formation_energy_eV_per_atom": -1.114, "structure_is_from": "the Materials Project"}], "energy_above_that_mixture_meV_per_atom": -13}, "notes_on_the_results": {"notes": ["Through its 4 O, Be shares corners with 4 Mn and 4 Ge. Through its 3 O and 1 S, Mn shares corners with 3 Be, 3 Mn (Mn–S–Mn 109°) and 3 Ge. Through its 4 O, Ge shares corners with 4 Be and 4 Mn.", "The formation energy is relative to hcp Be, Mn's fitted energy, diamond Ge, O₂'s fitted energy and orthorhombic S₈.", "The MnS in the mixture lies 29 meV per atom below its usual form, which is in space group Fm-3m (COD 9008675).", "The relaxed crystal is itself among the listed phases, one from the Materials Project, and the Materials Project or the COD lists a sample in its space group.", "Occupations of the d shells' natural orbitals, out of 1 for each spin, with U = 1.7 eV on Mn: Mn, majority 1.00 × 2, 0.99 × 3 and minority 0.07 × 3, 0.03 × 2.", "The band gap is indirect, from R to Γ. The least direct gap lies at Γ."]}, "run_times": {"relaxation_and_ground_state": ["The learned potential PET-OMat, first guess at the structure, which DFT may not use (46 atoms): 12 s on 4 vCPUs (AMD EPYC).", "r²SCAN+U single point, 26 runs (spin-polarised): from 11 s (46 atoms, 3×3×3 k-mesh, light settings) to 2.4 min (46 atoms, 5×5×5 k-mesh) on 16 vCPUs, summing to 11 min.", "r²SCAN+U single point (46 atoms, 16 k-points, spin-polarised, light settings): 25 s on 4 vCPUs (AMD EPYC).", "r²SCAN+U relaxation (46 atoms, 3×3×3 k-mesh, spin-polarised, 5 steps): 20 s on 16 vCPUs (AMD EPYC).", "r²SCAN+U single point with band energies, 2 runs (46 atoms, 5×5×5 k-mesh, spin-polarised): 58 s (bands at 37 k-points) and 96 s (bands at 59 k-points) on 16 vCPUs (AMD EPYC).", "Together these used 3.7 vCPU-hours."]}}